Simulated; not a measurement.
{"formula": "Hf2ON2", "space_group": "P1", "property": "effective masses", "method": {"name": "r²SCAN without spin–orbit coupling or phonons, as the bare bands' conductivity masses, averaged over each edge's carriers at 300 K", "program": "The DFT code and BoltzTraP2 26.3.1", "known_error": "In our tests against HSE06 with spin–orbit coupling, r²SCAN's mean masses were 8% off for the electrons of 12 semiconductors and 13% off for the holes of nine, which were mostly too light."}, "notes": ["A carrier's mass is the harmonic mean over directions.", "The distance to the next band is the least at one k-point, among the states within 0.1 eV of the edge.", "Coordinates of k are in the reciprocal axes of the conventional cell.", "The remaining notes are on the crystal's structure and ground state.", "The gap in r²SCAN is typically 20 to 30% too narrow, by our tests."], "structure": {"cell": {"a": 8.697, "b": 8.702, "c": 8.706, "alpha": 109.49, "beta": 109.45, "gamma": 109.38}, "sites": [["Hf", "1a", 0, 0, 0], ["Hf", "1a", 0.0023, 0.4956, 0.5112], ["Hf", "1a", 0.0322, 0.2481, 0.7207], ["Hf", "1a", 0.2203, 0.46, 0.1815], ["Hf", "1a", 0.243, 0.7064, 0.974], ["Hf", "1a", 0.2642, 0.2224, 0.4714], ["Hf", "1a", 0.2854, 0.9598, 0.7561], ["Hf", "1a", 0.4551, 0.1708, 0.2115], ["Hf", "1a", 0.4977, 0.4266, 0.938], ["Hf", "1a", 0.5023, 0.9247, 0.4422], ["Hf", "1a", 0.5427, 0.7409, 0.7184], ["Hf", "1a", 0.7158, 0.4583, 0.6854], ["Hf", "1a", 0.7402, 0.192, 0.9618], ["Hf", "1a", 0.7535, 0.7219, 0.4807], ["Hf", "1a", 0.7946, 0.9717, 0.2616], ["Hf", "1a", 0.9758, 0.6775, 0.2289], ["O", "1a", 0.0224, 0.9357, 0.2371], ["O", "1a", 0.2387, 0.1627, 0.6969], ["O", "1a", 0.2841, 0.6959, 0.73], ["O", "1a", 0.5255, 0.9452, 0.1945], ["O", "1a", 0.7107, 0.6779, 0.193], ["O", "1a", 0.721, 0.4366, 0.4241], ["O", "1a", 0.7698, 0.4561, 0.9414], ["O", "1a", 0.986, 0.4379, 0.2406], ["N", "1a", 0.0151, 0.2475, 0.4546], ["N", "1a", 0.0264, 0.7547, 0.5018], ["N", "1a", 0.2094, 0.9355, 0.9593], ["N", "1a", 0.2148, 0.7234, 0.2085], ["N", "1a", 0.2606, 0.2531, 0.2426], ["N", "1a", 0.3019, 0.4855, 0.9837], ["N", "1a", 0.4771, 0.4812, 0.7123], ["N", "1a", 0.4802, 0.6604, 0.4343], ["N", "1a", 0.4943, 0.1784, 0.4803], ["N", "1a", 0.5098, 0.9805, 0.6984], ["N", "1a", 0.5283, 0.2309, 0.0206], ["N", "1a", 0.7406, 0.972, 0.0077], ["N", "1a", 0.785, 0.981, 0.5118], ["N", "1a", 0.7986, 0.7427, 0.7401], ["N", "1a", 0.9754, 0.1991, 0.9232], ["N", "1a", 0.9797, 0.4746, 0.7436]], "relaxed_in": "r²SCAN", "starting_structure": "a calculated one from the Materials Project"}, "values": {"electron_mass_mₑ": 0.65, "electron_masses_by_direction_mₑ": {"at 12° from [111]": 0.62, "at 6° from [01−1]": 0.64, "at 9° from a": 0.68}, "electron_density_of_states_mass_mₑ": 0.64, "effective_density_of_conduction_states_at_300_K_per_cm3": 1.3e+19, "conduction_bottom_at": "Γ", "distance_to_the_next_conduction_band_eV": 0.68, "hole_mass_mₑ": 2.0, "hole_masses_by_direction_mₑ": {"at 10° from [101]": 1.3, "at 19° from the normal to the ac plane": 2.3, "at 16° from [10−1]": 3.7}, "hole_density_of_states_mass_mₑ": 3.1, "effective_density_of_valence_states_at_300_K_per_cm3": 1.4e+20, "valence_top_at": "near k = (0.34, 0.25, −0.32)", "distance_to_the_next_valence_band_eV": 0.1}, "ground_state": {"method": "r²SCAN", "program": "dft", "energy_above_hull_meV_per_atom": 1, "magnetic_order": "none"}, "run_times": {"this_property": ["r²SCAN single point with band energies, 6 runs (40 atoms, 3×3×3 k-mesh): from 23 s (bands at 1 k-point) to 4.7 min (bands at 320 k-points) on 16 vCPUs (AMD EPYC), summing to 17 min.", "BoltzTraP2, band interpolation and Boltzmann transport (40 atoms, 5 bands, 554 irreducible k-points): 6 s on 4 vCPUs (AMD EPYC).", "Together these used 4.5 vCPU-hours."]}}